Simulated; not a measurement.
{"formula": "Y2NiRu", "space_group": "Fm-3m", "property": "plasma frequency and Fermi velocity", "method": {"name": "r²SCAN", "program": "The DFT code and BoltzTraP2 26.3.1", "known_error": "In our tests on 28 metals, its plasma frequencies missed the measured ones by 13% in the median and were mostly too high, most of all in the magnets Fe and FeSn, at 1.7 and 2.6 times the measured."}, "notes": ["BoltzTraP2 interpolated the bands from 104 irreducible k-points. The sums over the Fermi surface are at 300 K, without spin–orbit coupling. The plasma frequency is Drude's, unscreened. All electrons are taken to have one mean free path λ, which isn't calculated. Correlations that make electrons heavier are left out.", "These are the figures of the magnetic order that is given, and can change much with that order.", "The remaining notes are on the crystal's structure and ground state.", "r²SCAN can give a metal moments that are too large, or that the real one lacks, and can choose the wrong order."], "caution": "The crystal's structure or ground state is in some doubt; see the notes after the results.", "structure": {"cell": {"a": 6.778}, "sites": [["Y", "8c", 0.25, 0.25, 0.25], ["Ni", "4a", 0, 0, 0], ["Ru", "4b", 0.5, 0.5, 0.5]], "relaxed_in": "r²SCAN", "starting_structure": "a calculated one from the Open Quantum Materials Database"}, "values": {"plasma_frequency_eV": 4.07, "rms_fermi_velocity_1e5_m_per_s": 5.87, "resistivity_times_mean_free_path_1e-16_ohm_m2": 18.9, "spin_polarisation_of_current_percent": 0}, "ground_state": {"method": "r²SCAN", "program": "dft", "energy_above_hull_meV_per_atom": 13, "magnetic_order": "ferromagnetic", "kind_of_order_is_decided_in_this_method": false}, "notes_on_the_results": {"notes": ["The mean plasma frequency is 2.87 eV for the majority spin and 2.88 eV for the minority spin, which add in squares. In these sums the two spins have 0.18 and 0.18 states per eV and atom, with root-mean-square velocities of 5.93 and 5.82 × 10⁵ m/s. With one relaxation time, the current's spin polarisation is 0%.", "The remaining notes are on the crystal's structure and ground state.", "The crystal lies 13 meV per atom above another structure of this formula, one from OQMD in space group P4/mmm.", "The magnetic order is undecided, since the lowest states are too close to rank with confidence."]}, "run_times": {"this_property": ["r²SCAN single point with band energies, 2 runs (4 atoms, 14×14×14 k-mesh, spin-polarised): 17 s (bands at 45 k-points) and 19 s (bands at 104 k-points) on 4 vCPUs (AMD EPYC).", "r²SCAN single point with band energies (4 atoms, 14×14×14 k-mesh, bands at 320 k-points, spin-polarised): 11 s on 16 vCPUs (AMD EPYC).", "BoltzTraP2, band interpolation and Boltzmann transport, 2 runs (4 atoms, 7 bands): 9 s (104 irreducible k-points) and 10 s (45 irreducible k-points) on 4 vCPUs (AMD EPYC).", "Together these used 6.6 vCPU-minutes."]}}